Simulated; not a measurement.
{"formula": "NaMnSb", "space_group": "P4/nmm", "property": "magnetic ordering temperature, exchange couplings and magnons", "method": {"name": "r²SCAN linear response, with a classical Monte Carlo", "program": "Our DFT code and UppASD 6.0.2"}, "notes": ["The spins are turned slightly, with all the electrons free to relax, and the energy is mapped on E = −Σ J e·e over pairs of unit vectors, so a positive J favours parallel spins.", "The magnons are from linear spin-wave theory without anisotropy.", "The Curie–Weiss temperature is much rougher than an ordering temperature, and can have the wrong sign where couplings compete.", "A coupling's neighbours are the number of such pairs that an atom of its first site has, on average.", "With the same couplings, quantum spins S would have mean-field and Curie–Weiss temperatures (S + 1)/S times as large as these classical ones.", "The values leave out spin–orbit coupling.", "The remaining notes are on the crystal's structure and ground state.", "r²SCAN can choose the wrong magnetic order, or give one to a crystal that really has none."], "caution": "Some of these results are doubtful; see the notes after them.", "values": {"neel_temperature_K": 261, "mean_field_temperature_K": 814, "curie_weiss_temperature_K": -1780, "model_keeps_the_order": true, "magnon_bandwidth_meV": 94, "fastest_magnon_speed_km_per_s": 26, "slowest_magnon_speed_km_per_s": 9.6, "mean_spins_with_what_they_induce_μB": {"Mn": 4.6}, "chief_couplings": [{"pair": "Mn–Mn", "distance_Å": 3.15, "neighbours": 4, "spins": "opposed", "J_meV": -83.2}, {"pair": "Mn–Mn", "distance_Å": 4.45, "neighbours": 4, "spins": "parallel", "J_meV": -31.8}, {"pair": "Mn–Mn", "distance_Å": 6.29, "neighbours": 4, "spins": "parallel", "J_meV": 1.5}, {"pair": "Mn–Mn", "distance_Å": 8.12, "neighbours": 8, "spins": "opposed", "J_meV": -0.7}]}, "measured": ["Measured: Néel temperature 380 K (PbFCl type)."], "structure": {"origin_choice": 2, "cell": {"a": 4.45, "c": 7.487}, "sites": [["Na", "2c", 0.25, 0.25, 0.348], ["Mn", "2a", 0.75, 0.25, 0], ["Sb", "2c", 0.25, 0.25, 0.7798]], "relaxed_in": "r²SCAN", "starting_structure": "a calculated one from the Materials Project"}, "ground_state": {"method": "r²SCAN", "program": "our DFT code", "energy_above_hull_meV_per_atom": 0, "magnetic_order": "antiferromagnetic"}, "repeats": [{"of": "the spins' linear response", "report": ["Exchange couplings from the energies of collinear orders, by VASP with r²SCAN, with the relaxed crystal held. 15 runs were made, in cells of up to 24 atoms. The k-meshes have 16 to 64 points.", "They are fitted to E = −Σ J e·e over pairs of unit vectors, so a positive J favours parallel spins. There are 5 couplings, out to 7.5 Å, which take in those of longer bonds. Of those, 1 is too small to tell from none, and taken as none. The fit misses the energies by 2.1 meV per spin, over a range of 340. The spins are Mn 4.7 μB, by the orders' net moments.", "The chief couplings in meV, each with the first atom's number of such neighbours and how their spins lie: Mn–Mn −91.6 (4 at 3.15 Å, opposed), −19.9 (4 at 4.45 Å, parallel), +1.5 (4 at 6.29 Å, parallel), +3.5 (8 at 7.04 Å, opposed).", "All of one atom's couplings add up to: Mn +265 meV. In such a sum each counts as positive where it favours this order. In the model, parallel spins lie 339 meV per spin above this order, with the structure held. A ground state's lead needn't agree, since there parallel spins relax a structure of their own.", "In the model this order is stable against every small turn, so no spiral, canting or other order lies lower.", "In a classical Monte Carlo (UppASD) it orders at 246 K, against 1030 K in mean field. In one direction its order has next to no stiffness, since its layers are hardly coupled or since couplings cancel, and a lone layer of such spins never quite orders. So the Monte Carlo's figure is only an estimate: the temperature at which the order spreads across the finite sample that was simulated, or across one of its layers. The real temperature would depend on the anisotropy, which is left out. The Curie–Weiss temperature is −1590 K for these classical spins, and would be (S + 1)/S times that for quantum spins S with the same magnons.", "Magnons, by UppASD's linear spin-wave theory without anisotropy: their band is 116 meV wide, and long waves travel at 26 km/s in the fastest direction. Their speed in the slowest couldn't be settled."], "run_times": {"this_calculation": ["UppASD, classical Heisenberg Monte Carlo temperature scan with the model's ground state and spin waves (2 spins and 20 couplings per cell, supercells of some thousands of spins): 38 s on 16 vCPUs (AMD EPYC)."]}}], "notes_on_the_results": {"notes": ["In this calculation it is an insulator.", "All of one atom's couplings add up to: Mn +211 meV. In such a sum each counts as positive where it favours this order. The model fades them out between 7 and 14 Å, and each sum is of the faded ones, though the chief couplings are given whole. In the model, parallel spins lie 335 meV per spin above this order, with the structure held.", "In the model this order is stable against every small turn, so no spiral, canting or other order lies lower.", "In one direction its order has next to no stiffness, since its layers or chains are hardly coupled or since couplings cancel, and a lone layer or chain of such spins never quite orders. So the Monte Carlo's figure is only an estimate: the temperature at which the order spreads across the finite sample that was simulated, or across one of its layers. Whether and where the real crystal orders would depend on its anisotropy and on quantum fluctuations, which are left out. Couplings that oppose this order cancel 39% of those that favour it. The Monte Carlo's figure is sensitive to errors in that share.", "The response is on a k-mesh of 216 points, with a smearing of 0.05 eV.", "For Cr, Mn, Fe and Ni, r²SCAN's couplings are usually too strong (judging by Alaei et al., arXiv:2504.15764). Classical spins order too low, which partly hides that in the temperature.", "The remaining notes are on the crystal's structure and ground state.", "Without a U, the gap in r²SCAN of a compound with moments on an open d shell can be several times too narrow."]}, "run_times": {"this_property": ["Our DFT code, r²SCAN single point (6 atoms, 100 k-points, spin-polarised, light settings): 11 s on 4 vCPUs (AMD EPYC).", "Our DFT code, r²SCAN single point with exchange couplings (6 atoms, 216 k-points, spin-polarised): 9.2 min on 4 vCPUs (Intel Xeon).", "UppASD, classical Heisenberg Monte Carlo temperature scan with the model's ground state and spin waves (2 spins and 150 couplings per cell, supercells of some thousands of spins): 2.5 min on 2 vCPUs (AMD EPYC).", "Together these used 43 vCPU-minutes."]}}